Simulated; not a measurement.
{"film": "amorphous Ga–Zn oxide (Ga:Zn = 5:1)", "defect": "an oxygen vacancy", "method": "Plane-wave PAW DFT in VASP 6.6.1, with the potentials In_d, Ga_d_GW, Zn, O and H, at 450 eV, in a periodic amorphous cell of about 72 metal atoms, made self-consistent at the one k-point (¼, ¼, ¼). Each run begins with a rough one in PBEsol, which in a charged cell gives a BRMIX warning, as it starts from neutral atoms. Every run is a single point at a structure that r²SCAN relaxed in our DFT code, in a cell that a learned potential had quenched. A defect's structure is a minimum from a search about one site. It needn't be the lowest there, nor its charge the stable one. The cell has one defect for about 100 O, and a uniform background cancels any charge. Its O are matched to the perfect film's by the least movement, which also names any vacant site, and a distance from the defect is from the nearest of that site and its H. r²SCAN and LAK are meta-GGAs, and HSE06 is a screened hybrid. A hyperfine coupling, as ESR or ENDOR sees it, is between the cell's one unpaired electron and a nucleus, with the atoms at rest, scalar relativity and no spin–orbit coupling. It has an isotropic (Fermi contact) part and a dipolar one, and its principal values include both. The core's polarisation is included for O, and left out for the metals. The nuclear g-factors are 5.586 for ¹H, −0.758 for ¹⁷O, 1.231 for ¹¹⁵In, 1.344 for ⁶⁹Ga and 0.350 for ⁶⁷Zn, from PySCF's table. An atom's spin is that within its own sphere, so the atoms' spins add up to less than one, and H's small sphere holds only about 37% of a neutral H atom's. The spread is the share of the atoms over which the spin lies, by the participation ratio of their spins' sizes. The pattern's standard deviation is that in field of all the ESR lines together, resolved splittings included, from the couplings of all the cell's In, Ga and H, taken as those isotopes, over all directions, at a g of 2 and in a much greater field. It isn't one line's width, and where one nucleus gives most of it, ESR may see separate lines. In, Ga and Zn count as bonded to O within 2.65, 2.35 and 2.5 Å, and to H within 2.45, 2.2 and 2.25, and H to O within 1.3.", "film's_making": "The film is modelled by 8 cubic, periodic and stoichiometric cells of 174 atoms, with no surface and no hydrogen of their own. A learned potential cooled each from a melt, at 10 K/ps from 1,900 to 700 K, at no pressure. r²SCAN relaxed the cells to zero pressure, though a cube keeps a shear stress of about 1 GPa, and aged them: it put a vacancy (neutral, and +2) or a proton at each O, or a hydride beside each metal atom, relaxed, undid that and relaxed again, and kept any form that was over 0.04 eV lower with no O–O or metal–metal bond. A wider search can still find lower ones. A sputtered or ALD film isn't made so, and its structure may differ.", "known_errors": "Such a form is almost never the stable one, and many sites have none. Of about 2,100, 99% lay over the mean of the two neighbouring charges in HSE06, and a neutral H atom by 1.7 to 3.2 eV. In eight small radicals in r²SCAN, each element's largest principal values were on average within 3% of those of PySCF with all electrons. In another, whose spin lies in a p orbital of O, r²SCAN's isotropic part there was 50% too large, and HSE06's 4%. At a Zn with spin in its d shell, the core's term that is left out can exceed the isotropic coupling. In six defects' cells in r²SCAN, four k-points moved the largest isotropic coupling by at most 3%, though in three the gap closed, so a larger cell, which wasn't tried, might not hold the electron so. LAK's and HSE06's values are at r²SCAN's structure, and would differ at their own. No second code has repeated a film.", "lab_check": "Against the largest principal values at ten nuclei, of interstitial Zn in ZnSe, H in CaF₂, muonium in MgO and the radicals ZnH, GaO and InO, HSE06's median miss was 5%, with eight within 30%, which passes our bars of 15% and three quarters. r²SCAN's was 5%, and LAK's 6%. But the only Ga and In among them, in GaO and InO, were 46 and 68% too small in HSE06, 30 and 44% in r²SCAN, and 10 and 12% in LAK. We found no measured coupling of a vacancy, or in a film.", "series": "Hyperfine couplings: oxygen vacancies in amorphous Ga–Zn oxide (Ga:Zn = 5:1)", "cell": {"name": "cell 5, site 85", "atoms_with_no_defect": "Ga60 Zn12 O102", "side_Å": 12.83, "film's_density_g/cm³": 5.2}, "charge": "+1", "metals_about_the_vacant_site_in_the_perfect_film": "Ga3Zn", "electrons": "one more than O²⁻, OH⁻, H⁻ and H₂ need", "spin's_spread": {"r²SCAN": 0.044, "LAK": 0.045, "HSE06": 0.039}, "atom_with_the_most_spin_in_its_sphere": {"r²SCAN": "Ga 1", "LAK": "Ga 1", "HSE06": "Ga 1"}, "nuclei,_which_are_any_H_and_the_atoms_with_the_most_spin_or_contact_density": [{"nucleus": "⁶⁹Ga of atom 1", "neighbours": "O at 1.88, 1.89, 1.90 and 2.10 Å; nearest metal Ga at 2.74 Å", "from_the_defect_Å": 1.93, "in_the_perfect_film": "O at 1.87, 1.88, 1.91, 1.99 and 2.07 Å; nearest metal Ga at 2.84 Å", "moved_from_there_Å": 0.15, "spin_in_s,_p_and_d": {"r²SCAN": "0.053 0.078 0.014", "LAK": "0.054 0.078 0.014", "HSE06": "0.056 0.082 0.015"}, "isotropic_coupling_MHz": {"r²SCAN": 995, "LAK": 1005, "HSE06": 1034}, "principal_values_MHz": {"r²SCAN": [940, 943, 1101], "LAK": [947, 948, 1119], "HSE06": [978, 979, 1145]}}, {"nucleus": "⁶⁹Ga of atom 29", "neighbours": "O at 1.80, 1.85 and 1.87 Å; nearest metal Ga at 2.74 Å", "from_the_defect_Å": 1.58, "in_the_perfect_film": "O at 1.80, 1.82, 1.89 and 1.89 Å; nearest metal Ga at 2.96 Å", "moved_from_there_Å": 0.43, "spin_in_s,_p_and_d": {"r²SCAN": "0.036 0.071 0.023", "LAK": "0.035 0.070 0.022", "HSE06": "0.037 0.076 0.023"}, "isotropic_coupling_MHz": {"r²SCAN": 665, "LAK": 648, "HSE06": 664}, "principal_values_MHz": {"r²SCAN": [607, 617, 770], "LAK": [588, 596, 762], "HSE06": [605, 613, 774]}}, {"nucleus": "¹⁷O of atom 141", "neighbours_(and_how_many_O_each_metal_has)": "Ga at 1.80 Å (3 O), Ga at 2.04 Å (5 O), Ga at 2.09 Å (5 O)", "from_the_defect_Å": 2.95, "in_the_perfect_film": "Ga at 1.80 Å (4 O), Ga at 1.87 Å (4 O), Ga at 2.17 Å (5 O)", "moved_from_there_Å": 0.29, "spin_in_s,_p_and_d": {"r²SCAN": "0.004 0.112 0.000", "LAK": "0.005 0.110 0.000", "HSE06": "0.005 0.108 0.000"}, "isotropic_coupling_MHz": {"r²SCAN": -36.3, "HSE06": -32.3}, "principal_values_MHz": {"r²SCAN": [-13.3, -14.2, -81.4], "LAK": [-19.8, -20.9, -82.9], "HSE06": [-10.0, -10.8, -76.1]}}, {"nucleus": "¹⁷O of atom 88", "neighbours_(and_how_many_O_each_metal_has)": "Ga at 1.88 Å (4 O), Zn at 2.08 Å (4 O), Ga at 2.10 Å (4 O), Ga at 2.15 Å (6 O)", "from_the_defect_Å": 2.76, "in_the_perfect_film": "Ga at 1.88 Å (4 O), Zn at 2.03 Å (4 O), Ga at 2.04 Å (6 O), Ga at 2.07 Å (5 O)", "moved_from_there_Å": 0.2, "spin_in_s,_p_and_d": {"r²SCAN": "0.004 0.050 0.000", "LAK": "0.005 0.054 0.000", "HSE06": "0.004 0.046 0.000"}, "isotropic_coupling_MHz": {"r²SCAN": -37.4, "LAK": -40.2, "HSE06": -35.8}, "principal_values_MHz": {"r²SCAN": [-27.5, -27.7, -56.9], "LAK": [-30.2, -30.4, -60.0], "HSE06": [-26.5, -26.7, -54.2]}}, {"nucleus": "⁶⁹Ga of atom 9", "neighbours": "O at 1.82, 1.86, 1.89 and 1.89 Å; nearest metal Ga at 3.08 Å", "from_the_defect_Å": 3.97, "in_the_perfect_film": "O at 1.86, 1.87, 1.92, 1.94 and 2.06 Å; nearest metal Ga at 2.98 Å", "moved_from_there_Å": 0.59, "spin_in_s,_p_and_d": {"r²SCAN": "0.004 0.004 0.001", "LAK": "0.004 0.004 0.001", "HSE06": "0.004 0.004 0.001"}, "isotropic_coupling_MHz": {"r²SCAN": 79.9, "LAK": 72.6, "HSE06": 67.2}, "principal_values_MHz": {"r²SCAN": [76.5, 76.8, 86.6], "LAK": [68.9, 69.1, 79.7], "HSE06": [63.9, 64.2, 73.5]}}, {"nucleus": "⁶⁹Ga of atom 12", "neighbours": "O at 1.85, 1.92, 1.93, 1.98 and 2.02 Å; nearest metal Ga at 2.79 Å", "from_the_defect_Å": 4.83, "in_the_perfect_film": "O at 1.87, 1.88, 1.98, 1.98 and 1.99 Å; nearest metal Ga at 2.73 Å", "moved_from_there_Å": 0.13, "spin_in_s,_p_and_d": {"r²SCAN": "0.001 0.001 0.001", "LAK": "0.001 0.001 0.001", "HSE06": "0.001 0.001 0.000"}, "isotropic_coupling_MHz": {"r²SCAN": 16.2, "LAK": 14.9, "HSE06": 13.3}, "principal_values_MHz": {"r²SCAN": [15.3, 15.3, 17.9], "LAK": [13.9, 14.0, 16.9], "HSE06": [12.5, 12.5, 14.9]}}], "ESR_pattern's_standard_deviation_mT": {"whole": {"r²SCAN": 48.1, "LAK": 48.1, "HSE06": 49.4}, "without_the_nucleus_that_adds_most": {"r²SCAN": 26.9, "LAK": 26.3, "HSE06": 26.9}}, "run_times": ["r²SCAN single point with spin, and hyperfine couplings, in VASP (173 atoms): 1,781 s on 16 vCPUs (AMD EPYC).", "LAK single point with spin, and hyperfine couplings, in VASP (173 atoms): 3,034 s on 16 vCPUs (Intel Xeon).", "HSE06 single point with spin, and hyperfine couplings, in VASP (173 atoms): 4,477 s on 32 vCPUs (AMD EPYC)."]}